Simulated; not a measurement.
{"step": "CH3NH2* → CH3NH* + H*", "face": "RuAl(110)", "about": "Part of a network of reactions for the thermal atomic layer deposition of RuAl on itself. The slab was cut from the crystal at rev-vdW-DF2's lattice (a = 2.993 Å), and is 6.3 Å thick, with its lowest 50% of atoms held and Al and Ru outermost. In rev-vdW-DF2 its surface energy is 42% above that of the lowest face that was tried, (100), at chemical potentials midway between those of the film's equilibria with its two neighbouring solids. In rev-vdW-DF2's tests of this slab with Cl, CO and an adatom, a finer k-mesh than the energies' moved an energy of adsorption by up to 0.007 eV (0.4%), a wider cell (where the site was the same) by 0.01 eV (0.6%), and more held layers by 0.05 eV (2.7%), where the percentages are of those energies' mean size. The clean slab has no moment in rev-vdW-DF2, but r²SCAN+rVV10 has a magnetic state that is 1 meV an atom lower, which isn't used.", "method": "Plane-wave PAW DFT in our DFT code. rev-vdW-DF2 made the structures and vibrations, from starts that learned potentials proposed, and r²SCAN+rVV10, optB88-vdW and RPBE are single points on those structures. optB88-vdW is close kin to rev-vdW-DF2, so their agreement shows little, and RPBE has no dispersion, so it binds large fragments too weakly. A star marks what is adsorbed. Each fragment is alone in its cell on a clean face, where a film that grows is crowded and rough. Energies are electronic, with no zero-point energy unless they say so. The slab is Al32Ru32, with its lowest 32 atoms held, in a cell of 1.01 nm² by 22.5 Å, with a dipole correction. Its k-mesh is 2×2 shifted for structures and 3×3 for energies, which are extrapolated from a Gaussian smearing of 0.2 eV. Each energy had a search for lower electronic states. rev-vdW-DF2's also tested for a magnet, and the other methods have spin only where it found one. Wavenumbers are with the slab held still, so by the reduced mass the stretch of a bond to one of its atoms is too low, by up to about half where that atom is much the lighter. Reactants and products are each at their lowest found, and apart, from runs that aren't among those timed here. Free molecules and solids were relaxed in rev-vdW-DF2 too, in cells and meshes of their own, and each method has one cutoff for them and the slab. Atoms count as bonded within 1.22 times the sum of their covalent radii plus 0.1 Å, and hollows of different stacking aren't told apart.", "search": "The learned potential PET-MAD began 18 scans and 40 guesses with the bonds half made, and refined the lowest, which it also tried at 24 other places. Another learned potential climbed from 32 copies of the lowest tops. DFT tried 3 of the lowest paths, and a lower one may exist. Moves between sites and conformers are taken to be faster than the step. One calculator jumped between all these structures, which is the likely cause of any warning on its trajectory's energy.", "known_errors": ["Against 15 barriers of small molecules on Ru, Rh, Ir and NiAl, derived from measurements (three are those of functionals that match molecular beams, one of them RPBE), the mean absolute error was 0.41 eV (46% of the mean size) in rev-vdW-DF2, 0.50 (55%) in r²SCAN+rVV10, 0.35 (39%) in optB88-vdW and 0.16 (18%) in RPBE. On average rev-vdW-DF2 put the 7 from the gas 0.56 eV (77%) too low, the 5 splittings on the surface 0.29 eV (31%) too low and the 3 recombinations 0.28 eV (22%) too high. In rev-vdW-DF2, 29 differences between them of over 0.2 eV (0.87 on average) were 58% off, and 86% had the right sign. So rev-vdW-DF2 missed our pass mark (0.2 eV and 25%, with differences under 50% off and 85% right in sign). RPBE met it. Trends between faces are barely tested. No measured case had a halogen, a precursor or a large ligand, or was on Mo or a silicide.", "A random 162 steps were searched again on PET-MAD alone, about three times as hard and from another seed. In rev-vdW-DF2 its top was over 0.1 eV lower (about 14% of a typical barrier) in 24, and that much higher in 11. Only 10 of the lower ones were converged saddles that lead to the products, and those were at most 0.5 eV lower.", "As a test of the program alone, VASP made r²SCAN+rVV10 single points on the same structures for 1099 steps of smaller fragments without spin. Its barriers differed from our DFT code's by a mean 0.004 eV (0.6% of their mean size), and by at most 0.03."], "outcome": "The top is a saddle that was converged on DFT's forces, with a negative curvature along its mode. DFT relaxations from its two sides gave the structures before and after it. Those could stop at 0.05 eV/Å, so either may be a shelf and no true minimum.", "top_above_the_reactants_eV": {"rev-vdW-DF2": 1.09, "r²SCAN+rVV10": 1.14, "optB88-vdW": 1.13, "RPBE": 1.32, "range": "0.23 eV, 20% of their mean size (0.05 eV without RPBE)"}, "top_above_the_free_molecule_eV": {"rev-vdW-DF2": -0.15, "r²SCAN+rVV10": -0.22, "optB88-vdW": -0.11, "RPBE": 0.69, "range": "0.91 eV, 311% of their mean size (0.11 eV without RPBE)", "signs": "differ, but only by RPBE's"}, "reaction_energy_eV": {"rev-vdW-DF2": -0.19, "r²SCAN+rVV10": -0.31, "optB88-vdW": -0.14, "RPBE": -0.02, "range": "0.29 eV, 176% of their mean size (0.17 eV without RPBE)", "signs": "too near zero to tell"}, "rates": {"about": "By transition-state theory, at kT/h over the highest in free energy of the top and the two sides, with no tunnelling, diffusion or count of equivalent paths. Where two fragments meet, a constant is per site, and is to be multiplied by both coverages. The adsorbate's atoms vibrate harmonically on a rigid slab, with imaginary modes and those under 50 cm⁻¹ raised to that, which understates the entropy of what is loosely bound.", "°C": [200, 300, 400], "forward": {"rev-vdW-DF2_zero_point_change_to_the_top_eV": -0.21, "rev-vdW-DF2_prefactor_over_the_top_at_300_°C_per_s": "3.1e+12", "log10_rate_constant_per_s": {"rev-vdW-DF2": [3.0, 4.7, 5.9], "r²SCAN+rVV10": [2.5, 4.3, 5.6], "optB88-vdW": [2.6, 4.4, 5.6], "RPBE": [0.6, 2.7, 4.2], "range": [2.4, 2.0, 1.7], "range_without_RPBE": [0.5, 0.4, 0.3]}}, "backward": {"rev-vdW-DF2_zero_point_change_to_the_top_eV": -0.03, "rev-vdW-DF2_prefactor_over_the_top_at_300_°C_per_s": "1.8e+13", "log10_rate_constant_per_s": {"rev-vdW-DF2": [-0.1, 2.3, 4.0], "r²SCAN+rVV10": [-1.9, 0.8, 2.7], "optB88-vdW": [0.1, 2.4, 4.1], "RPBE": [-0.7, 1.8, 3.6], "range": [2.0, 1.6, 1.4], "range_without_RPBE": [2.0, 1.6, 1.4]}}, "from_the_gas": {"about": "Of an ideal gas that is trapped at every collision, and then either leaves or takes this step, on 15 sites a nm².", "collisions_per_site_and_s_at_10_Pa": [14000.0, 13000.0, 12000.0], "log10_chance_per_collision": {"rev-vdW-DF2": [-1.4, -1.7, -1.9], "r²SCAN+rVV10": [-0.7, -1.1, -1.4], "optB88-vdW": [-1.8, -2.0, -2.2], "RPBE": [-10.3, -9.1, -8.2], "range": [9.6, 8.0, 6.8], "range_without_RPBE": [1.1, 0.9, 0.8]}}}, "in_rev-vdW-DF2": {"apart": {"CH3NH2*": "N to 1 Ru", "CH3NH*": "N to 2 Ru", "H*": "H to 2 Ru"}, "along_the_path": {"before": {"eV_against_the_top_on_the_structures_mesh": -0.66, "parting_N5–H7_Å": 1.03, "bonded": "N to 1 Al"}, "top": {"eV_against_the_top_on_the_structures_mesh": 0.0, "parting_N5–H7_Å": 1.41, "bonded": "N to 1 Al and 1 Ru; H to 1 Ru"}, "after": {"eV_against_the_top_on_the_structures_mesh": -1.22, "parting_N5–H7_Å": 2.81, "bonded": "N to 1 Al and 1 Ru; H to 2 Ru"}}, "at_the_top": {"bonds_to_the_slab_Å": {"N5–Al(s)": [2.04], "N5–Ru(s)": [2.33], "H7–Ru(s)": [1.69]}, "own_bonds_Å": {"C1–H2": 1.1, "C1–H3": 1.1, "C1–H4": 1.11, "C1–N5": 1.48, "N5–H6": 1.03}, "bader_charge_e": -0.36, "bader_charges_e": {"C1": 0.3, "H2": 0.02, "H3": 0.03, "H4": 0.01, "N5": -1.16, "H6": 0.35, "H7": 0.1}, "work_function_eV": {"clean": 4.91, "with_it": 4.23}, "d_band_centre_of_the_bonded_atoms_when_clean_eV": -0.83, "largest_move_of_a_slab_atom_Å": 0.11, "wavenumbers_cm-1": "1102i 89 108 162 239 257 400 499 943 977 1059 1092 1304 1381 1399 1428 1764 2836 2954 3005 3293", "structure_Å": "C1 0.00 0.00 2.80; H2 -0.90 0.06 3.43; H3 0.90 -0.14 3.42; H4 0.10 0.96 2.26; N5 -0.10 -1.10 1.81; H6 0.06 -2.01 2.27; H7 -1.48 -1.36 1.67; Al(s) 1.03 -1.01 0.11; Ru(s) -1.60 -0.92 0.04"}}, "notes": ["No barrier was sought between the gas and its adsorbed state."], "run_times": ["a search for a fragment's poses with the learned potential PET-MAD (71 atoms): 100 s on 16 vCPUs (Intel Xeon).", "a search for a step's saddles with the learned potential PET-MAD (71 atoms): 719 s on 16 vCPUs (AMD EPYC).", "rev-vdW-DF2 search for a saddle and its ends in our DFT code, with the learned potential PET-MAD choosing the steps (71 atoms): 596 s on 16 vCPUs (Intel Xeon).", "rev-vdW-DF2 relaxation of a slab in our DFT code (64 atoms): 22 s on 16 vCPUs (AMD EPYC).", "rev-vdW-DF2 single point on a slab in our DFT code, with a search for lower electronic states, 3 runs (64 to 71 atoms): 40 to 566 s each on 16 vCPUs (Intel Xeon).", "r²SCAN+rVV10 single point on a slab in our DFT code, with a search for lower electronic states, 2 runs (64 to 71 atoms): 60 to 93 s each on 16 vCPUs (AMD EPYC).", "optB88-vdW single point on a slab in our DFT code, with a search for lower electronic states, 2 runs (64 to 71 atoms): 39 to 61 s each on 16 vCPUs (AMD EPYC, Intel Xeon).", "RPBE single point on a slab in our DFT code, with a search for lower electronic states, 2 runs (64 to 71 atoms): 22 to 31 s each on 16 vCPUs (AMD EPYC, Intel Xeon).", "searches for saddles and their ends with a learned potential, and not DFT (71 atoms): 9 s on one shared H100.", "rev-vdW-DF2 force constants of an adsorbate by finite differences in our DFT code, 2 runs (71 atoms): 527 to 550 s each on 16 vCPUs (Intel Xeon)."]}